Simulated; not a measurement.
{"formula": "Pt2SnSi", "space_group": "Pmmn", "property": "optical response and colour of a metal", "method": {"name": "r²SCAN", "program": "dft", "known_error": "In our tests on 21 metals, its reflectance near 633 nm missed the measured one by 4 percentage points in the median, but by 19 to 28 in copper, TiN and AuAl₂, and in an earlier test by 38 in VN."}, "notes": ["The spectrum is that of independent particles, without local fields or spin–orbit coupling. The free electrons' damping isn't calculated, but taken as 0.1 eV. The transitions between bands are smeared by 0.1 eV, and their lifetimes, which would smooth peaks and dips, are left out.", "A reflectance is a flat surface's at normal incidence, and the colour is that of its mirror reflection in daylight. They and ε are means over polarisations. The film is free-standing and has that mean ε, and the sunlight is AM1.5G. The sphere is far smaller than the wavelength, and a value for a range is a mean over photon energy.", "The lowest plasmon is taken as the first energy at which ε₁ rises through zero with an ε₂ under 2, or under 5 if that zero is sharp. The strongest peak of energy loss can lie far higher. Over 8 eV ε₁ often grazes zero, so the plasmon can be many eV wide, and another zero could have counted. Its energy hasn't been tested against measurement."], "values": {"unscreened_plasma_energy_of_free_electrons_eV": 6.38, "least_unscreened_plasma_energy_over_polarisations_eV": 5.1, "polarisation_of_plasmon_and_onset": "along a", "lowest_plasmon_eV": 17.7, "interband_onset_eV": null, "reflectance_percent": {"450 nm": 58, "550 nm": 56, "633 nm": 56, "650 nm": 56}, "permittivity_at_633_nm": {"ε1": -8.4, "ε2": 16}, "interband_ε2": {"0.5 eV": 53, "0.75 eV": 36, "1 eV": 27, "1.25 eV": 19, "1.5 eV": 17, "2 eV": 15, "3 eV": 8.6, "5 eV": 9.0}, "plasmonic_quality_−ε1/ε2_at_633_nm": 0.52, "colour_CIELAB": {"L*": 80, "a*": -1, "b*": -1, "C*": 1}, "sunlight_absorbed_by_an_opaque_piece_percent": 34, "daylight_through_a_10_nm_film_percent": 29, "width_of_hyperbolic_range_eV": 0.0, "absorption_of_a_small_sphere_in_water_um2_per_um3": {"400 to 700 nm": 16, "700 to 1350 nm": 6.9}, "mean_interband_ε2_from_800_to_2500_nm": 28}, "structure": {"origin_choice": 2, "cell": {"a": 3.89, "b": 5.409, "c": 6.828}, "sites": [["Pt", "4e", 0.25, 0.0044, 0.2134], ["Sn", "2a", 0.25, 0.25, 0.5809], ["Si", "2b", 0.25, 0.75, 0.9161]], "relaxed_in": "r²SCAN", "starting_structure": "a calculated one from the Alexandria database"}, "ground_state": {"method": "r²SCAN", "program": "dft", "energy_above_hull_meV_per_atom": 32, "magnetic_order": "none"}, "notes_on_the_results": {"notes": ["The free electrons' plasma energy is 6.38 eV (7.5 along a, 5.1 along b and 6.4 along c). The plasmon is given for light polarised along a, where the crystal conducts best. That polarisation's ε₁ first rises through zero at 5.17 eV, but with an ε₂ of 5.9 that is too damped to count as a plasmon. The lowest zero that is sharp, or has little loss, is the plasmon at 17.70 eV.", "For light polarised along a, the ε₂ of the transitions between bands is already over 1 at 0.3 eV, the lowest energy that is looked at, so no onset is given. A clear window, in which it stays under 1 just above the plasmon, is looked for only where the plasmon lies under 5 eV.", "At 633 nm, by axis, ε is −15 + 20i along a, 4.7 + 6.4i along b and −15 + 23i along c. Depending on the polarisation, it reflects 70% along a, 28% along b and 71% along c, a contrast of 42 points by the unrounded values.", "Between 0.5 and 5 eV, a small sphere of it in water absorbs with its most prominent peak at 1.61 eV, where its cross-section for each volume is 13 μm² per μm³ and ε is −2.2 + 6.0i for the polarisation that absorbs most. By 5 eV that cross-section has risen further, to 60. The sphere's plasmon needs ε₁ near −3.5 and a small ε₂.", "From 1.71 eV to 6.17 eV, ε₁ is negative for one polarisation and positive for another. But to count as hyperbolic it has to be larger in size than ε₂ in both, and no such range is 0.05 eV wide. Within that stretch it comes nearest at 2.39 eV, where ε is −11 + 15i along a, 8.0 + 9.4i along b and −14 + 17i along c.", "The remaining notes are on the crystal's structure and ground state.", "The crystal's relaxation began in space group P2_1/m with 8 atoms in the primitive cell, and ended within 0.03 Å of the higher symmetry of space group Pmmn."]}, "run_times": {"this_property": ["r²SCAN single point with independent-particle optics (8 atoms, 420 k-points, 63 empty bands, k·p interpolation between the k-points): 55 min on 4 vCPUs (AMD EPYC)."]}}